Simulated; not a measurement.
{"formula": "W13Mn3", "space_group": "Amm2", "property": "relaxed structure and formation energy", "method": {"name": "r²SCAN", "program": "dft", "known_error": "On magnetic metals in our tests, it missed measured formation enthalpies by 0.08 eV per atom and volumes by 2% on average. Its competing phases and elements may have used any of our builds. Put on one zero, their energies agreed within 0.13 meV per atom in nine of ten, but about one magnetic run in fifty ended in another state."}, "notes": ["A learned potential took the relaxation's first steps, and DFT finished it. No distortion of lower symmetry was looked for, except any that an order of spins or orbitals brings, so the crystal may be unstable against one.", "The values with spin–orbit coupling rest on a further run, with no atom moved and the spins started along c. All the others leave it out.", "The hull is built from a list of measured and predicted phases of these elements, in the same method. Most of those were relaxed by a learned potential and then loosely by DFT, which in a few left the potential's cell as it was.", "In our tests the cohesive energies of 22 transition metals missed by 0.4 eV per atom on average, and a compound carries its elements' errors in proportion.", "The states at the Fermi level are averaged over about 0.1 eV.", "A label such as W1 counts that element's sites, in the structure's order.", "The formation energy is relative to bcc W and antiferromagnetic δ-Mn (lower in r²SCAN than its usual form).", "Our list of phases has no other structure of this formula, so none was compared.", "r²SCAN can give a metal moments that are too large, or that the real one lacks, and can choose the wrong order."], "structure": {"cell": {"a": 6.29, "b": 8.809, "c": 8.863}, "sites": [["W", "2a", 0, 0, -0.0044], ["W", "2a", 0, 0, 0.5], ["W", "2b", 0.5, 0, 0.4973], ["W", "4c", 0.2517, 0, 0.2448], ["W", "4d", 0, 0.2509, 0.2466], ["W", "4e", 0.5, 0.2533, 0.2476], ["W", "8f", 0.2501, 0.251, 0.496], ["Mn", "2b", 0.5, 0, -0.0054], ["Mn", "4c", 0.2482, 0, 0.7458]], "relaxed_in": "r²SCAN", "before_relaxation": {"source": "a guess, made by putting other elements into a known structure and scaling its cell", "space_group": "Amm2", "cell": {"a": 6.201, "b": 8.757, "c": 8.797}, "sites": [["W", "2a", 0, 0, 0], ["W", "2a", 0, 0, 0.4866], ["W", "2b", 0.5, 0, 0.4882], ["W", "4c", 0.2464, 0, 0.2474], ["W", "4d", 0, 0.2441, 0.2439], ["W", "4e", 0.5, 0.2443, 0.245], ["W", "8f", 0.2469, 0.2472, 0.4934], ["Mn", "2b", 0.5, 0, 0.0008], ["Mn", "4c", 0.247, 0, 0.7402]]}}, "values": {"formation_energy_eV_per_atom": 0.113, "energy_above_hull_meV_per_atom": 113, "cohesive_energy_eV_per_atom": 6.97, "band_gap_eV": 0.0, "states_at_fermi_level_per_eV_per_atom": 0.47, "unenhanced_sommerfeld_coefficient_mJ_per_K2_per_mol_of_atoms": 1.12, "density_g_per_cm3": 17.28, "volume_Å3_per_atom": 15.35, "magnetic_order": "ferromagnetic", "kind_of_order_is_decided_in_this_method": true, "net_moment_μB_per_formula_unit": 6.19, "formation_energy_with_spin_orbit_eV_per_atom": 0.118, "band_gap_with_spin_orbit_eV": 0.0, "states_at_fermi_level_with_spin_orbit_per_eV_per_atom": 0.49, "dimensions_of_bonding": 3, "is_polar": true, "nearest_neighbours_Å": {"W–Mn": 2.68}, "neighbours": {"W1 and W6": "10 W (6 at 2.70 to 2.73 and 4 at 3.11 to 3.14 Å) and 4 Mn (2 at 2.69 to 2.71 and 2 at 3.08 to 3.16 Å)", "W2, W3 and W5": "2 Mn at 2.68 to 2.71 Å and 12 W (6 at 2.71 to 2.76 and 6 at 3.10 to 3.15 Å)", "W4": "1 Mn at 2.71 Å and 13 W (7 at 2.72 to 2.76 and 6 at 3.11 to 3.17 Å)", "W7": "3 Mn (1 at 2.70, 1 at 3.12 and 1 at 3.13 Å) and 11 W (7 at 2.70 to 2.73 and 4 at 3.11 to 3.15 Å)", "Mn1": "12 W (6 at 2.70 to 2.71 and 6 at 3.08 to 3.16 Å) and 2 Mn at 2.71 Å", "Mn2": "11 W (7 at 2.68 to 2.71 and 4 at 3.12 to 3.13 Å) and 3 Mn (1 at 2.71, 1 at 3.12 and 1 at 3.17 Å)"}, "lowest_mixture_of_other_formulas": [{"formula": "W", "share_of_atoms": 0.812}, {"formula": "Mn", "share_of_atoms": 0.188}], "energy_above_that_mixture_meV_per_atom": 113}, "run_times": {"relaxation_and_ground_state": ["The learned potential PET-OMat, first guess at the structure, which DFT may not use (16 atoms): 8 s on 4 vCPUs (AMD EPYC).", "r²SCAN single point, 2 runs (16 atoms): 31 s (200 k-points, light settings) and 35 s (36 k-points, spin-polarised) on 4 vCPUs (Intel Xeon).", "r²SCAN single point, 22 runs (spin-polarised): from 20 s (16 atoms, 200 k-points, light settings) to 4.6 min (32 atoms, 192 k-points) on 16 vCPUs (Intel Xeon), summing to 34 min.", "r²SCAN relaxation, 5 runs (spin-polarised): from 44 s (16 atoms, 144 k-points, 5 steps) to 2.8 min (64 atoms, 48 k-points, 6 steps) on 16 vCPUs (Intel Xeon), summing to 8.1 min.", "r²SCAN single point with band energies (16 atoms, 384 k-points, bands at 154 k-points, spin-polarised): 1.9 min on 16 vCPUs (Intel Xeon).", "r²SCAN single point with density of states (16 atoms, 108 k-points, 864-point k-mesh for the density of states, spin-polarised): 33 s on 16 vCPUs (Intel Xeon).", "r²SCAN+SOC single point with density of states (16 atoms, 108 k-points, 864-point k-mesh for the density of states): 3.1 min on 16 vCPUs (Intel Xeon).", "Together these used 13 vCPU-hours."]}}